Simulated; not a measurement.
{"property": "migration barrier of a dopant or an impurity", "host": "Y3Al5O12", "host_structure": "garnet", "guest": "N", "defect": "interstitial N", "charge": -1, "unpaired_electrons": 0, "choice_of_charge": "A rough first look in r²SCAN tried the charges +3, +1, −1 and −3. This one was taken as the lowest of those over part of the gap. It needn't be the stable one at a given Fermi level.", "definition": "The highest point of the lowest path that was found on which the guest can travel without end in at least one direction, counted from the defect's lowest form (a form is a relaxed local minimum), at a fixed charge and spin. As for diffusion in equilibrium, the path needn't pass through that form, though a guest that starts there has to get out of it first. The guest may take a host atom's site while that atom stays beside it (within 3.3 Å for the lowest form, unless the path has a lower one, and about 4.7 Å on the way, or 0.3 Å more in the larger cell). It leaves out the energy to form the defect, and any trapping at others.", "method": "Plane-wave PAW DFT in our DFT code, on the host's r²SCAN lattice, with the supercell fixed and all atoms free. Forms were relaxed from many starts and joined by climbing-image elastic bands, in r²SCAN at 420 eV, in 80 sites with one mean-value k-point. The search then went on from its low forms and hops in 320 sites with the Γ point. In all it took 123 relaxations and 84 bands in r²SCAN. r²SCAN's barrier is from single points on the deciding structures, at 520 eV with one mean-value k-point. HSE06's adds to each of those the change from r²SCAN to HSE06 in the 80-site cell, where both relaxed the forms and the bands. HSE06 had no search of its own. The barrier has no spin polarisation. Single points at 420 eV, with the searches' k-points, then tested the lowest form and the highest saddle against r²SCAN's triplet and, if that lay under 2.5 eV above, against a start with opposite spins. Warnings about magnetism can come from those. A charged cell has a uniform background, and no correction, which would nearly cancel in a barrier. There is no zero-point, thermal, spin–orbit or added dispersion term.", "known_errors": "Against measured barriers of interstitials, r²SCAN missed 13 in covalent semiconductors, mostly silicon, by 0.11 eV on average (at worst 0.75 too low); 5 of H, Li and He in TiO₂, SnO₂ and In₂O₃ by 0.42 eV on average (at worst 1.15 too low); and 10 loosely measured ones, most in nitrides, by 0.43 eV on average (at worst 1.15 too low). HSE06 did about as well. None was of a halogen or in HfO₂, ZrO₂ or Al₂O₃, and a measured barrier can include trapping or be along a harder direction. The search can miss a lower form or path. A second one, with other random starts and twice the effort, moved 3 of 97 barriers by over 0.1 eV. VASP, on the same structures, came within 0.02 eV of 18 r²SCAN barriers of closed-shell defects in hosts with a gap, on average, and 0.11 at worst.", "migration_barrier_eV": {"r2SCAN": 0.96, "HSE06": 1.08}, "r2SCAN_barrier_is_for_travel": "along [1 1 -1]", "directions": {"about": "These are r²SCAN's as relaxed, and those by extent count from form A. Directions and planes are in the conventional cell, and stand for their equivalents, which together may span more dimensions than one path does. All but the lowest had a lighter search, and so are upper bounds.", "r2SCAN_barriers_by_extent_of_travel_eV": {"along [1 1 -1]": 0.96, "in all three dimensions": 1.02}}, "path": {"about": "Structures and energies here are r²SCAN's as relaxed, before the final single points, and energies count from form A. A letter stands for all of a form's copies by symmetry, and a hop may be taken either way. Up to five of the lowest forms are listed, with those on the path. Other atoms than those named may lie well off their sites.", "forms": {"A": {"r2SCAN_energy_eV": 0.0, "is": "N 0.6 Å from a site of O, with a displaced O atom 1.5 Å from it. Nearest to the guest are 1 O at 1.50 Å and 2 Al at 1.78 to 1.85 Å."}, "B": {"r2SCAN_energy_eV": 0.35, "is": "N 0.9 Å from a site of O. Nearest to the guest are 1 O at 1.51 Å and 1 Al at 1.89 Å."}, "C": {"r2SCAN_energy_eV": 0.52, "is": "N on a site of O, with a displaced O atom 1.5 Å from it. Nearest to the guest are 1 O at 1.51 Å and 2 Al at 1.93 to 1.97 Å."}, "D": {"r2SCAN_energy_eV": 0.53, "is": "N on a site of O, with a displaced O atom 1.5 Å from it. Nearest to the guest are 1 O at 1.47 Å and 2 Al at 1.88 to 1.94 Å."}, "E": {"r2SCAN_energy_eV": 0.68, "is": "N 0.5 Å from a site of O, with a displaced O atom 1.4 Å from it. Nearest to the guest are 1 O at 1.44 Å and 1 Al at 1.85 Å."}}, "hops": [{"hop": 1, "between": ["A", "A"], "largest_moves": "N by 2.1 Å", "r2SCAN_energies_along_it_eV": [0.0, 0.36, 0.96, 0.81, 0.51, 0.25, 0.0], "is_the_highest": true}, {"hop": 2, "between": ["A", "D"], "largest_moves": "O by 1.4 Å and N by 0.5 Å", "r2SCAN_energies_along_it_eV": [0.0, 0.37, 0.75, 0.63, 0.53]}, {"hop": 3, "between": ["D", "C"], "largest_moves": "O by 1.0 Å", "r2SCAN_energies_along_it_eV": [0.53, 0.64, 0.83, 0.67, 0.52]}, {"hop": 4, "between": ["C", "B"], "largest_moves": "O by 1.5 Å and N by 0.9 Å", "r2SCAN_energies_along_it_eV": [0.52, 0.8, 0.54, 0.51, 0.46, 0.35]}, {"hop": 5, "between": ["B", "B"], "largest_moves": "N by 1.3 Å", "r2SCAN_energies_along_it_eV": [0.35, 0.48, 0.85, 0.45, 0.35]}], "a_sequence_of_hops_that_repeats": [1, 2, 3, 4, 5, 4, 3, 2], "at_the_highest_saddle": "Nearest to the guest are 1 O at 1.70 Å, 2 Al at 1.83 to 1.93 Å and 1 O at 2.08 Å.", "in_HSE06": "Its value is from another path than this one, which comes close in r²SCAN."}, "r2SCAN_as_relaxed_by_sites_in_the_supercell_eV": {"80": 0.97, "320": 0.96, "80, for the larger cell's form and saddle": 0.97}, "structures": {"about": "The cells are the host's r²SCAN ones. The atoms are those within 4.5 Å of the guest, in Å from it, as r²SCAN relaxed them. The saddle needn't lie beside the lowest form.", "space_group": "Ia-3d (230)", "conventional_cell_ang": [[12.009, 0.0, 0.0], [0.0, 12.009, 0.0], [0.0, 0.0, 12.009]], "supercell_ang": [[12.009, 12.009, 0.0], [12.009, -12.009, 0.0], [-12.009, 0.0, -12.009]], "lowest_form": ["N 0.00 0.00 0.00", "O -0.81 -1.23 0.30", "Al -1.45 0.09 -1.03", "Al 1.76 0.06 0.55", "Y -1.29 0.10 1.96", "O 1.40 1.92 -0.11", "O 1.13 0.40 2.36", "O -0.86 1.29 -2.22", "O 2.39 -0.34 -1.28", "O -2.66 0.72 0.12", "O 1.97 -1.77 1.12", "Al 0.16 3.02 0.51", "O -0.97 2.46 1.75", "O -2.01 -1.17 -2.16", "Y 0.12 -3.15 0.64", "O 0.44 -2.61 -1.86", "Al 1.66 -1.47 -2.43", "Y 1.61 1.52 -2.43", "O 3.49 0.65 0.91", "O -1.83 -2.66 1.87", "O -0.99 3.62 -0.69", "O 1.04 -0.34 -3.66", "Al -1.35 -2.97 -2.45", "O -1.74 -3.66 -0.70", "O -0.75 -1.20 3.87", "Y 1.62 -1.48 3.53", "Al -1.38 3.04 -2.51", "Al -2.86 -3.01 0.53", "Y -2.86 3.02 0.52", "Y -1.36 0.02 -3.99", "Al 1.68 1.53 3.56", "Al 3.13 -2.98 0.53", "O -3.98 -1.77 -0.08", "Al -4.36 0.03 0.53", "O -3.74 -0.35 2.31", "Y 3.17 3.08 0.51"], "highest_saddle": ["N 0.00 0.00 0.00", "O 0.26 -1.39 0.95", "Al -0.63 0.86 1.49", "Al 0.92 0.63 -1.57", "O -0.26 1.84 -0.93", "Al -0.57 -2.39 -0.24", "Y -1.97 0.62 -1.56", "O 2.23 -0.57 -1.18", "O -2.43 0.39 0.83", "O 1.22 1.13 2.07", "Y 2.42 -0.78 1.27", "O -1.82 -1.79 -1.32", "O -0.17 0.01 -2.90", "O -0.94 0.07 3.12", "O -1.18 2.57 1.70", "O 0.66 -2.95 -1.37", "Al 2.42 2.22 1.36", "O 2.10 1.88 -2.27", "Y -0.55 -2.36 2.83", "Al 2.48 -2.32 -1.71", "O 1.85 3.36 0.14", "O 3.63 1.09 0.73", "O -1.21 -3.55 0.94", "Y -0.65 3.81 -0.22", "Al -3.61 -0.79 1.36", "Y -0.56 -2.29 -3.20", "O 3.06 -2.69 0.10", "O 1.87 -2.68 2.56", "Y 3.94 0.71 -1.71", "O -1.89 3.30 -2.13", "O -2.96 -1.94 2.54", "O 1.85 -1.97 -3.50", "Y -3.63 2.23 1.29", "O -3.92 1.92 -1.06"]}, "warnings_in_any_run_including_those_set_aside": {"cutoff_below_recommended": "The cutoff of 420 eV is below the recommended 500 eV.", "changed_orbitals": "An atom's p, d or f electrons moved to other orbitals or atoms between two SCF runs.", "neb_end_point": "The first end point is at least 0.290 eV higher than another geometry on the same side of the energy maximum, so the barrier from this end point is underestimated."}, "run_times": ["a first look at one charge, with several r²SCAN relaxations side by side, in our DFT code (81 atoms): 247 s on 16 vCPUs (AMD EPYC).", "a stretch of the search, which is many r²SCAN relaxations and elastic bands, in our DFT code, 2 runs (81 to 321 atoms): 4,304 to 5,072 s each on 16 vCPUs (AMD EPYC).", "r²SCAN single point, in our DFT code, 2 runs (81 atoms): 10 to 19 s each on 16 vCPUs (AMD EPYC).", "r²SCAN single point, at the higher cutoff and on the finer mesh, in our DFT code, 6 runs (321 atoms): 89 to 118 s each on 16 vCPUs (AMD EPYC).", "relaxations in r²SCAN and then in HSE06, in our DFT code (81 atoms): 68 s on 16 vCPUs (AMD EPYC).", "elastic bands in r²SCAN and then in HSE06, with their ends' relaxations, in our DFT code, 5 runs (81 atoms): 197 to 291 s each on 16 vCPUs (AMD EPYC).", "HSE06 single point, in our DFT code (81 atoms): 35 s on 16 vCPUs (AMD EPYC).", "r²SCAN single points that test a closed shell against spin-polarised states, in our DFT code, 3 runs (81 to 321 atoms): 37 to 200 s each on 16 vCPUs (AMD EPYC)."]}